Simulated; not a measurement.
{"formula": "SnHSe2", "space_group": "Pm", "property": "effective masses", "method": {"name": "r²SCAN+rVV10 without spin–orbit coupling or phonons, as the bare bands' conductivity masses, averaged over each edge's carriers at 300 K", "program": "The DFT code and BoltzTraP2 26.3.1", "known_error": "Our tests don't cover masses that fail their checks, or that are from a gap under 0.1 eV."}, "caution": "Some of these results are doubtful; see the notes after them.", "values": {"electron_mass_mₑ": null, "hole_mass_mₑ": null}, "structure": {"cell": {"a": 6.721, "b": 4.143, "c": 7.149, "beta": 91.8}, "sites": [["Sn", "1a", 0, 0, 0], ["Sn", "1b", 0.4281, 0.5, 0.8228], ["H", "2c", 0.6122, 0.2456, 0.268], ["Se", "1a", 0.2636, 0, 0.6499], ["Se", "1a", 0.7507, 0, 0.3522], ["Se", "1b", 0.3019, 0.5, 0.1495], ["Se", "1b", 0.7944, 0.5, 0.779]], "relaxed_in": "r²SCAN+rVV10", "starting_structure": "a calculated one from the Alexandria database"}, "ground_state": {"method": "r²SCAN+rVV10", "program": "dft", "energy_above_hull_meV_per_atom": 130, "magnetic_order": "none"}, "notes_on_the_results": {"notes": ["Carrier masses, by BoltzTraP2 on the DFT code's bands in r²SCAN+rVV10 without spin–orbit coupling, whose gap is 0.06 eV. They are averaged over the carriers in all of a band edge's valleys at 300 K, with one relaxation time. Below, k is in the reciprocal axes of the conventional cell. The figures in these notes are only a guide, and aren't given as values.", "Electrons, whose edge lies at Γ: 0.19 mₑ along b, 0.47 at 13° from c and 0.74 at 13° from the normal to the bc plane, with a harmonic mean of 0.34. Within the layers the mass runs from 0.19 mₑ along b to 0.72 along a, with a harmonic mean of 0.30. Their density-of-states mass, with all bands and valleys, is 0.41 mₑ. At the edge's own wavevector, the next band lies 2.42 eV higher. Among the states within 0.1 eV of the edge, that vertical distance falls to about 2.16 eV.", "Holes, whose edge lies at the zone-boundary point k = (0, 0, 0.5): 0.64 mₑ at 10° from [10−1], 0.76 along b and 1.23 at 14° from [101], with a harmonic mean of 0.81. Within the layers the mass runs from 0.76 mₑ along b to 0.95 along a, with a harmonic mean of 0.85. Their density-of-states mass, with all bands and valleys, is 2.00 mₑ. At the edge's own wavevector, the next band lies 1.15 eV lower. Among the states within 0.1 eV of the edge, that vertical distance falls to about 1.05 eV.", "With a gap under 0.1 eV the masses are unsure, since a slight error in the levels could close it, or change a light mass greatly.", "The remaining notes are on the crystal's structure and ground state.", "The crystal's relaxation moved far from the starting structure.", "In r²SCAN+rVV10, a gap as narrow as this crystal's is often half the real one, or less."]}, "run_times": {"this_property": ["r²SCAN+rVV10 single point with band energies, 6 runs (8 atoms, 216 k-points): from 12 s (bands at 14 k-points) to 31 s (bands at 263 k-points) on 16 vCPUs (Intel Xeon), summing to 1.9 min.", "BoltzTraP2, band interpolation and Boltzmann transport (8 atoms, 2 bands, 609 irreducible k-points): 28 s on 4 vCPUs (AMD EPYC).", "Together these used 32 vCPU-minutes."]}}